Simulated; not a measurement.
{"formula": "PrRuO3", "space_group": "Pnma", "property": "magnetic ground state among collinear orders", "method": {"name": "r²SCAN", "program": "our DFT code", "known_error": "On insulators without a U in our tests, it told rightly whether a magnet has a net moment or is an antiferromagnet in 124 of 135, missed measured ordered moments by 0.4 μB on average, and gave an order to 9 of 22 that really have none. Its competing phases and elements may have used one too. Put on one zero, their energies agreed within 0.13 meV per atom in nine of ten, but about one magnetic run in fifty ended in another state."}, "notes": ["The moments are spins alone, and a site's is that within a sphere whose radius is about 0.4 of its atom's shortest bond. That holds only a third to three quarters of a 4d or 5d ion's spin.", "A label such as O2 counts that element's sites, in the structure's order.", "Pr is calculated as trivalent, with its 4f electrons held in the core, so their moment and levels are left out. Its PAW file is pslibrary's, regenerated with an added f projector that was set by agreement with VASP.", "Pr's filled 4f level can really lie above the anions' bands, and narrow the gap greatly."], "caution": "Some of these results are doubtful; see the notes after them.", "values": {"magnetic_order_without_4f_moments": "antiferromagnetic", "kind_of_order_is_decided_in_this_method": true, "net_moment_without_4f_moments_μB_per_formula_unit": 0.0, "site_moments_without_4f_moments_μB": {"Ru": [0.57, -0.57], "O2": [0.05, -0.05]}, "list_of_orders": [{"order": "parallel spins", "energy_meV_per_magnetic_atom": 0}, {"order": "spins opposed in half of the Ru–Ru pairs at 3.89 Å, none at 4.00 Å and none at 5.34 Å", "energy_meV_per_magnetic_atom": 13.7}, {"order": "the ground state's order (spins opposed in all of the Ru–Ru pairs at 3.89 Å, none at 4.00 Å and none at 5.34 Å)", "energy_meV_per_magnetic_atom": 15.1}, {"order": "spins opposed in all of the Ru–Ru pairs at 3.89 Å, half at 4.00 Å and all at 5.34 Å", "energy_meV_per_magnetic_atom": 18.6}, {"order": "spins opposed in all of the Ru–Ru pairs at 3.89 Å, all at 4.00 Å and none at 5.34 Å", "energy_meV_per_magnetic_atom": 26}]}, "structure": {"cell": {"a": 6.017, "b": 7.743, "c": 5.332}, "sites": [["Pr", "4c", 0.0731, 0.25, 0.4723], ["Ru", "4a", 0, 0, 0], ["O", "4c", 0.4589, 0.25, 0.6011], ["O", "8d", 0.1953, 0.5472, 0.688]], "relaxed_in": "r²SCAN", "starting_structure": "a calculated one from the Materials Project"}, "ground_state": {"method": "r²SCAN", "program": "our DFT code", "energy_above_hull_meV_per_atom": 49}, "notes_on_the_results": {"notes": ["By their coarse meshes of k-points, the list's energies can be several meV off.", "Spins are opposed in all of the Ru–Ru pairs at 3.87 Å and in none at 4.02 Å. The spins form alternating (010) layers, 3.9 Å apart. The pairs that O bridges at over 140° are Ru–O–Ru at 3.87 Å (146°), all opposed; and Ru–O–Ru at 4.02 Å (147°), all parallel.", "This is the lowest state found from 17 collinear starts. The list's distances and energies, per Ru, are from rougher runs with fewer k-points, on the structure relaxed from parallel spins. With the two compared states relaxed and with the full k-points, this state lies 4.1 meV per Ru below parallel spins. The list leaves out further states, from +18.9 up.", "This order ends lower than in the list, after a relaxation that shifts atoms by up to 0.06 Å.", "Without a U, the gap in r²SCAN of a compound with moments on an open d shell can be several times too narrow.", "The ground state leaves out spin–orbit coupling, which is strong on Ru, and can change or remove the moments, and with them the order and any gap."]}}